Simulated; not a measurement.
{"formula": "WMoSe2S2", "space_group": "P-6m2", "property": "point defect", "of": {"defect": "S vacancy"}, "method": {"name": "r²SCAN+rVV10 supercell at one k-point, searched from several starting structures in PBEsol, corrected for its size, and set against HSE06's band edges", "program": "VASP 6.6.1, with our DFT code for the band edges and the permittivity, and pydefect 0.10.1 for the correction", "known_error": "Seven anion vacancies' levels were 0.6 eV from measured ones on average; formation energies were 0.5 eV off for Schottky and Frenkel pairs, nearly all in halides, and a like calculation of neutral oxygen vacancies was 0.8 eV off."}, "notes": ["Charges from +2 to −2 were calculated, in a supercell of 54 atoms whose images lie 9.7 Å apart. There, at one mean-value k-point, away from Γ, VASP relaxed nine defect structures with PBEsol, and then, with r²SCAN+rVV10, the best at each charge that the defect held. A relaxation stops, often at its first step in the second functional, once it is predicted to gain under 4 meV more in the first or 8 meV in the second, and that gain is counted. One that runs out of steps may have up to 50 meV left. The size correction (after Kumagai and Oba) uses a static permittivity of 6.1 to 14.9 by axis."], "caution": "Some of these results are doubtful; see the notes after them.", "values": {"host_band_gap_eV": 1.25, "stable_charges": [0, -1], "further_charges_may_be_stable": true, "transition_levels": [{"charges": "0/-1", "above_valence_band_eV": 1.0, "below_conduction_band_eV": 0.25}], "formation_energy_with_fermi_level_at_valence_band_top_eV": {"0": 2.27, "-1": 3.28, "-2": 5.12}, "formation_energy_with_fermi_level_in_mid_gap_eV": 2.27, "growth_for_these_energies": {"favours_the_defect": "most", "chemical_potentials_from_elements_at_0_K_eV": {"S": -1.38}, "in_equilibrium_with": ["the phases into which the crystal would decompose, in its place", "elemental W", "solid WS₂ from the Materials Project"]}, "opposite_growth": {"chemical_potentials_from_elements_at_0_K_eV": {"S": -0.36}, "in_equilibrium_with": ["the phases into which the crystal would decompose, in its place", "elemental Se", "solid MoSe₂ from the Materials Project", "solid MoS₂ from the Materials Project"], "adds_to_formation_energy_eV": 1.02}, "unpaired_electrons": {"0": 0, "-1": 1}, "capture_of_a_carrier": {"charge_before": -1, "captures": "hole", "zero_phonon_line_eV": 1.01, "relaxation_energy_eV": 0.11, "mean_phonon_energy_meV": 22, "huang_rhys_factor": 4.8, "classical_barrier_to_nonradiative_capture_eV": 1.89, "emission_peak_if_radiative_eV": 0.9, "emission_width_at_300_K_eV": 0.18}}, "structure": {"cell": {"a": 3.232, "c": 12.814}, "sites": [["W", "1a", 0, 0, 0], ["Mo", "1d", "1/3", "2/3", 0.5], ["Se", "2g", 0, 0, 0.3687], ["S", "2h", "1/3", "2/3", 0.1204]], "relaxed_in": "r²SCAN+rVV10", "starting_structure": "a calculated one from the Alexandria database"}, "ground_state": {"method": "r²SCAN+rVV10", "program": "our DFT code", "energy_above_hull_meV_per_atom": 13, "magnetic_order": "none"}, "notes_on_the_results": {"notes": ["Aligned by the mean electrostatic potential, HSE06's valence-band top lies 0.23 eV below r²SCAN+rVV10's, and its conduction-band bottom 0.10 eV above r²SCAN+rVV10's, whose gap is 0.93 eV with the supercell's settings. These values leave out spin–orbit coupling, which narrows the ground state's gap by 0.04 eV. Unless it is said below, a deep level stays put while those edges move, so its depth changes by that edge's shift.", "At a charge of 0, its 3 nearest W (at first 2.42 Å away) move about 0.05 Å inwards. At a charge of −1, with one unpaired electron and 81% of the atoms' spin on two W, its 3 nearest W (at first 2.42 Å away) move by under 0.05 Å on average.", "These energies put the crystal 13 meV per atom above its competing phases of other formulas, which is within the functional's error, so it is taken as level with them, which narrows the chemical potentials' range or fixes them.", "At a charge of −1 the defect can capture a hole from the valence-band top, which frees 1.01 eV. The atoms then move, by 1.8 amu^½ Å in mass-weighted distance, and give 0.11 eV to phonons, so the emission peaks at 0.90 eV. By the forces that set off that motion, the phonons' mean energy is 22 meV, and so the Huang–Rhys factor is 4.8. That makes the band 0.11 eV wide at half its height in the cold, and 0.18 eV at 300 K. The two states' parabolas cross 1.9 eV up, which is the classical barrier to capture without light. Any error in HSE06's gap passes into these energies. Stiff modes rule the phonons' mean energy, so the Huang–Rhys factor is a lower bound. In our tests in GaN, this method's emission peaks were 0.15 to 0.9 eV too low.", "With the Fermi level at the valence-band top, Se on S's site and a distant vacancy of Se together cost 0.6 eV less, so there this vacancy may turn into such a pair.", "At a charge of −2, where it isn't stable, the last carriers may be the band's own, which only so small a cell holds near the defect.", "The remaining notes are on the crystal's structure and ground state.", "At its size, the gap in r²SCAN+rVV10 is typically 20 to 40% too narrow, by our tests, and can be under half the real one."]}, "run_times": {"this_property": ["Our DFT code, r²SCAN single point, 2 runs (6 atoms): 3 s (98 k-points) and 6 s (432 k-points) on 4 vCPUs (AMD EPYC).", "Our DFT code, r²SCAN single point with band energies, 3 runs (6 atoms): from 6 s (300 k-points, bands at 12 k-points) to 20 s (300 k-points, bands at 124 k-points) on 4 vCPUs, summing to 35 s.", "Our DFT code, HSE06 single point with band energies (6 atoms, 243 k-points, bands at 2 k-points): 54 s on 16 vCPUs (Intel Xeon).", "Our DFT code, HSE06 single point (6 atoms, 243 k-points): 59 s on 16 vCPUs (AMD EPYC).", "Our DFT code, r²SCAN DFPT Γ-point phonons, permittivity and Born charges with their ground state (6 atoms, 300 k-points, further k-points of its own for the field's response): 19 s on 16 vCPUs (AMD EPYC).", "pydefect, finite-size charge corrections, 10 runs: 2 to 4 s each on 4 vCPUs (AMD EPYC), summing to 29 s.", "Its runs, timed or not, include those on the perfect crystal, and any on an element, but not those behind its hull of competing phases."]}}